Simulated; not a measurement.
{"formula": "ZrPd12Sn3", "space_group": "P4/mmm", "property": "relaxed structure and formation energy", "method": {"name": "r²SCAN", "program": "dft", "known_error": "On alloys and other crystals with few anions or none in our tests, it missed measured formation enthalpies by 0.05 eV per atom and volumes by 1.5% on average. Its competing phases and elements may have used any of our builds. Put on one zero, their energies agreed within 0.13 meV per atom in nine of ten, but about one magnetic run in fifty ended in another state."}, "notes": ["A learned potential took the relaxation's first steps, and DFT finished it. No distortion of lower symmetry was looked for, except any that an order of spins or orbitals brings, so the crystal may be unstable against one.", "The values with spin–orbit coupling rest on a further run, with no atom moved. All the others leave it out.", "The hull is built from a list of measured and predicted phases of these elements, in the same method. Most of those were relaxed by a learned potential and then loosely by DFT, which in a few left the potential's cell as it was.", "In our tests the cohesive energies of 22 transition metals missed by 0.4 eV per atom on average, and a compound carries its elements' errors in proportion.", "The states at the Fermi level are averaged over about 0.1 eV.", "A label such as Pd1 counts that element's sites, in the structure's order.", "The formation energy is relative to ω-Zr (lower in r²SCAN than its usual form), fcc Pd (ferromagnetic in r²SCAN, unlike the real metal; the moments lower that metal by about 10 meV per Pd atom) and grey Sn.", "Our list of phases has no other structure of this formula, so none was compared.", "r²SCAN puts grey tin, the reference for Sn, about 0.1 eV per atom too far below white tin, the metal (against the real difference in Mehl et al., arXiv:2010.07168). So a metal's formation energy can be about 0.1 eV too high for each Sn atom, as our fit to measured intermetallics also finds, with a wide scatter. That changes its energy above the hull only where elemental Sn is a competing phase."], "structure": {"cell": {"a": 4.004, "c": 15.985}, "sites": [["Zr", "1a", 0, 0, 0], ["Pd", "1c", 0.5, 0.5, 0], ["Pd", "1d", 0.5, 0.5, 0.5], ["Pd", "2h", 0.5, 0.5, 0.2494], ["Pd", "4i", 0, 0.5, 0.1235], ["Pd", "4i", 0, 0.5, 0.3748], ["Sn", "1b", 0, 0, 0.5], ["Sn", "2g", 0, 0, 0.2513]], "relaxed_in": "r²SCAN", "before_relaxation": {"source": "a calculated one from the Alexandria database", "space_group": "P4/mmm", "cell": {"a": 4.04, "c": 16.147}, "sites": [["Zr", "1a", 0, 0, 0], ["Pd", "1c", 0.5, 0.5, 0], ["Pd", "1d", 0.5, 0.5, 0.5], ["Pd", "2h", 0.5, 0.5, 0.2493], ["Pd", "4i", 0, 0.5, 0.1234], ["Pd", "4i", 0, 0.5, 0.3746], ["Sn", "1b", 0, 0, 0.5], ["Sn", "2g", 0, 0, 0.251]]}}, "values": {"formation_energy_eV_per_atom": -0.592, "energy_above_hull_meV_per_atom": 0, "cohesive_energy_eV_per_atom": 4.63, "band_gap_eV": 0.0, "states_at_fermi_level_per_eV_per_atom": 0.24, "unenhanced_sommerfeld_coefficient_mJ_per_K2_per_mol_of_atoms": 0.57, "density_g_per_cm3": 11.18, "volume_Å3_per_atom": 16.01, "magnetic_order": "none", "formation_energy_with_spin_orbit_eV_per_atom": -0.587, "band_gap_with_spin_orbit_eV": 0.0, "states_at_fermi_level_with_spin_orbit_per_eV_per_atom": 0.24, "dimensions_of_bonding": 3, "is_polar": false, "nearest_neighbours_Å": {"Pd–Pd": 2.81, "Pd–Sn": 2.81, "Zr–Pd": 2.81}, "neighbours": {"Zr": "12 Pd (8 at 2.81 and 4 at 2.83 Å) [cuboctahedron]", "Pd1": "8 Pd at 2.81 Å and 4 Zr at 2.83 Å [cuboctahedron]", "Pd2, Pd3 and Pd5": "4 Sn at 2.81 to 2.83 Å and 8 Pd at 2.83 to 2.84 Å [cuboctahedron]", "Pd4": "2 Zr at 2.81 Å, 8 Pd (2 at 2.81, 4 at 2.83 and 2 at 2.84 Å) and 2 Sn at 2.86 Å [cuboctahedron]", "Sn1 and Sn2": "12 Pd at 2.81 to 2.86 Å [cuboctahedron]"}, "shortest_distances_of_other_pairs_Å": {"Sn–Sn": 3.98}, "lowest_mixture_of_other_formulas": [{"formula": "ZrPd15Sn4", "space_group": "P4/mmm", "share_of_atoms": 0.625, "formation_energy_eV_per_atom": -0.574, "structure_is_from": "Alexandria"}, {"formula": "ZrPd9Sn2", "space_group": "P4/mmm", "share_of_atoms": 0.375, "formation_energy_eV_per_atom": -0.621, "structure_is_from": "Alexandria"}], "energy_above_that_mixture_meV_per_atom": 0}, "notes_on_the_results": {"notes": ["The relaxed crystal is itself among the listed phases, one from Alexandria.", "No lower state came from starting with parallel spins."]}, "run_times": {"relaxation_and_ground_state": ["The learned potential PET-MAD, first guess at the structure, which DFT may not use (16 atoms): 14 s on 4 vCPUs (AMD EPYC).", "r²SCAN single point, 2 runs (16 atoms): 12 s (243 k-points, light settings) and 14 s (32 k-points, spin-polarised) on 4 vCPUs (AMD EPYC).", "r²SCAN single point, 3 runs (16 atoms): from 6 s to 24 s (both of those: 243 k-points, spin-polarised, light settings) on 16 vCPUs (AMD EPYC), summing to 42 s.", "r²SCAN relaxation (16 atoms, 243 k-points, 5 steps): 15 s on 16 vCPUs (Intel Xeon).", "r²SCAN single point with band energies (16 atoms, 196 k-points, bands at 103 k-points): 15 s on 16 vCPUs (Intel Xeon).", "r²SCAN single point with density of states (16 atoms, 98 k-points, 784-point k-mesh for the density of states): 11 s on 16 vCPUs (Intel Xeon).", "r²SCAN+SOC single point with density of states (16 atoms, 98 k-points, 784-point k-mesh for the density of states): 54 s on 16 vCPUs (AMD EPYC).", "Together these used 39 vCPU-minutes."]}}